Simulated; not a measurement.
{"formula": "C10H9NO6", "space_group": "P-1", "property": "spin–orbit splittings at the band edges", "method": {"name": "r²SCAN with spin–orbit coupling", "program": "dft", "known_error": "In our tests on 11 semiconductors with no atom heavier than tellurium, r²SCAN's split-off energies were typically 5% under the measured ones (in Carrier and Wei, arXiv:cond-mat/0403409), while its gaps are usually too narrow, and its spin splittings have had only one test against measurement (Sakano et al., arXiv:1205.3005)."}, "notes": ["The bands, and so the gap, were made self-consistent with spin–orbit coupling, with no atom moved.", "The crystal has an inversion, which with time reversal keeps every level twofold, so no band's spins are split.", "Coordinates of k are in the reciprocal axes of the conventional cell.", "The remaining notes are on the crystal's structure and ground state.", "In a crystal of molecules, the gap in r²SCAN+rVV10 was typically 35 to 45% narrower than by G₀W₀ in our tests."], "structure": {"cell": {"a": 3.791, "b": 10.538, "c": 12.533, "alpha": 106.95, "beta": 95.31, "gamma": 92.22}, "sites": [["C", "2i", 0.0007, 0.0602, 0.2658], ["C", "2i", 0.0112, 0.2125, 0.7989], ["C", "2i", 0.1147, 0.8575, 0.1321], ["C", "2i", 0.1316, 0.0067, 0.6646], ["C", "2i", 0.1242, 0.9959, 0.1646], ["C", "2i", 0.135, 0.1449, 0.6978], ["C", "2i", 0.2441, 0.7894, 0.0229], ["C", "2i", 0.2827, 0.2161, 0.6236], ["C", "2i", 0.3489, 0.5836, 0.8967], ["C", "2i", 0.4245, 0.4242, 0.5986], ["H", "2i", 0.0126, 0.3197, 0.8239], ["H", "2i", 0.1328, 0.5714, 0.83], ["H", "2i", 0.2322, 0.9534, 0.5871], ["H", "2i", 0.2265, 0.0511, 0.1123], ["H", "2i", 0.2733, 0.3954, 0.5159], ["H", "2i", 0.4185, 0.488, 0.9057], ["H", "2i", 0.2981, 0.5948, 0.4102], ["H", "2i", 0.3963, 0.5278, 0.6431], ["H", "2i", 0.4247, 0.3629, 0.1216], ["O", "2i", 0.1562, 0.7403, 0.6206], ["O", "2i", 0.1773, 0.2651, 0.2494], ["O", "2i", 0.2335, 0.6567, 0.0025], ["O", "2i", 0.284, 0.3485, 0.6664], ["O", "2i", 0.3489, 0.8465, 0.9598], ["O", "2i", 0.3943, 0.1612, 0.5356], ["N", "2i", 0.0077, 0.2057, 0.3007]], "relaxed_in": "r²SCAN+rVV10", "starting_structure": "a measured one from the Crystallography Open Database"}, "values": {"r²SCAN_gap_without_the_coupling_eV": 3.2, "r²SCAN_gap_with_the_coupling_eV": 3.2, "valence_top_at": "near k = (−0.31, 0.33, 0.47)", "conduction_bottom_at": "zone-boundary point k = (0.5, 0, 0)", "valence_spin_splitting_meV": 0, "valence_spin_splitting_coefficient_α_eV_Å": 0, "conduction_spin_splitting_meV": 0, "conduction_spin_splitting_coefficient_α_eV_Å": 0}, "ground_state": {"method": "r²SCAN+rVV10", "program": "dft", "energy_above_hull_meV_per_atom": 348, "magnetic_order": "none"}, "notes_on_the_results": {"notes": ["Without the coupling, neither edge is a threefold level that lies clear of the other bands, so no split-off energy is given.", "The remaining notes are on the crystal's structure and ground state.", "Its volume ends 8% smaller than in the measured structure from which it began. The calculation leaves out thermal and zero-point expansion."]}, "run_times": {"this_property": ["r²SCAN single point, 2 runs (52 atoms): 5 s (20 k-points) and 13 s (90 k-points) on 16 vCPUs (AMD EPYC).", "r²SCAN single point with band energies, 3 runs (52 atoms, 20 k-points): from 10 s (bands at 30 k-points) to 28 s (bands at 114 k-points) on 16 vCPUs (AMD EPYC), summing to 49 s.", "r²SCAN+SOC single point with band energies (52 atoms, 20 k-points, with a search for the band edges over many further k-points): 31 s on 16 vCPUs (AMD EPYC).", "Together these used 26 vCPU-minutes."]}}